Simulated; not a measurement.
{"formula": "Na6BeO4", "space_group": "P6_3mc", "property": "orbital make-up of the electronic states", "method": {"name": "r²SCAN, with Löwdin's projections of the states", "program": "our DFT code", "known_error": "In our tests on 61 crystals, our DFT code and VASP agreed within 0.05 eV on a centre and 1 point on a share nine times in ten, but another choice of orbitals often changes a share by 10 to 60% of itself, and typically moves a centre by 0.1 eV, or by 0.3 for an early metal's d and 0.7 for a metal's p."}, "notes": ["Our DFT code projects the states on free atoms' orbitals, made orthogonal by Löwdin's method, and our own script averages over energy, so counts and shares are approximate.", "A shell's centre is the mean energy of the middle 80% of its filled states, over all its element's atoms, and its marks are the means around their 10% and 90% points. Its count includes its share of the bonds, so a formally empty shell has one too.", "What a shell has below the lowest energy that is counted, as in the 2s bands of N, O and F, is left out, so its count can be short.", "Energies are from the valence-band top, and states are counted down to −12 eV. A shell may have gaps between its marks, so its centre is a mean and needn't be a level. Weight in a distant band can pull a mark far out, and the centre too.", "The shares of the highest filled and the lowest empty state are means over any states that are degenerate with them. Those within 0.3 eV can differ, since a flatter band nearby can outweigh that state.", "The remaining notes are on the crystal's structure and ground state.", "The gap in r²SCAN is typically 20 to 30% too narrow, by our tests."], "caution": "Some of these results are doubtful; see the notes after them.", "structure": {"cell": {"a": 7.203, "c": 5.677}, "sites": [["Na", "6c", 0.1448, 0.8552, 0], ["Na", "6c", 0.4672, 0.5328, 0.3223], ["Be", "2b", "1/3", "2/3", 0.716], ["O", "2b", "1/3", "2/3", 0.0134], ["O", "6c", 0.2018, 0.7982, 0.6157]], "relaxed_in": "r²SCAN", "starting_structure": "a calculated one from the Materials Project"}, "values": {"filled_shells": {"O 2p": {"electrons_per_atom": 5.3, "centre_eV": -1.0, "lower_mark_eV": -2.5, "upper_mark_eV": -0.1}}, "shares_within_0.3_eV_of_the_valence_band_top_percent": {"O 2p": 97, "the rest": 3}, "shares_within_0.3_eV_of_the_conduction_band_bottom_percent": {"O 2p": 11, "the rest": 89}, "shares_of_the_highest_filled_state_percent": {"O 2p": 98, "the rest": 2}, "shares_of_the_lowest_empty_state_percent": {"O 2p": 5, "the rest": 95}}, "ground_state": {"method": "r²SCAN", "program": "our DFT code", "energy_above_hull_meV_per_atom": 26, "magnetic_order": "none"}, "notes_on_the_results": {"notes": ["The rest of the states lies in shells that aren't named, such as most elements' outer s, or in no orbital, as between the atoms. At the conduction-band bottom it is so large that the named shells are a poor description. Most metals' empty p shells aren't projected on, so their neighbours' counts and shares take in part of that weight."]}, "run_times": {"this_property": ["Our DFT code, r²SCAN single point with density of states (22 atoms, 80 k-points, 810-point k-mesh for the density of states): 13 s on 16 vCPUs (AMD EPYC)."]}}